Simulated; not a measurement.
{"formula": "Ag2CuBrCl2", "space_group": "Cmc2_1", "property": "electric field gradients and quadrupole couplings", "method": {"name": "r²SCAN+rVV10", "program": "dft", "known_error": "In our tests on 74 crystals, 83 quadrupole couplings of various elements lay typically 10% from the measured ones, and within 25% four times in five, though small ones can be far off."}, "notes": ["The gradients are for atoms at rest. Vzz is the tensor's principal value of largest size. A coupling is the size of eQVzz/h, for the isotope's tabulated quadrupole moment Q (Stone, IAEA, INDC(NDS)-0833, 2021).", "The remaining notes are on the crystal's structure and ground state.", "r²SCAN binds monovalent Cu in halides too weakly against divalent Cu and the metal, by 0.3 to 0.5 eV for each Cu atom in our tests against measurement. So it makes the real CuCl, CuBr and CuI unstable, and halides with less Cu too stable.", "r²SCAN+rVV10 puts Cu's and Ag's filled d levels too high, so such a compound's gap is typically 1 to 2 eV too narrow, and can close."], "caution": "The crystal's structure or ground state is in some doubt; see the notes after the results.", "values": {"sites": {"Ag": {"Vzz_1e21_V_per_m2": -4.35, "asymmetry": 0.34}, "Cu": {"Vzz_1e21_V_per_m2": 8.57, "asymmetry": 0.23, "Vzz_axis": "at 86° to its shortest bond (to Cl)", "isotope": "63Cu", "quadrupole_coupling_size_MHz": 45.6, "highest_NQR_line_MHz": 23.0}, "Br": {"Vzz_1e21_V_per_m2": -20.5, "asymmetry": 0.5, "isotope": "79Br", "quadrupole_coupling_size_MHz": 153, "highest_NQR_line_MHz": 79.7}, "Cl": {"Vzz_1e21_V_per_m2": 7.88, "asymmetry": 0.59, "isotope": "35Cl", "quadrupole_coupling_size_MHz": 15.6, "highest_NQR_line_MHz": 8.23}}}, "structure": {"cell": {"a": 11.068, "b": 7.174, "c": 6.825}, "sites": [["Ag", "8b", 0.1308, 0.225, 0], ["Cu", "4a", 0, 0.2914, 0.3403], ["Br", "4a", 0, 0.3966, 0.7156], ["Cl", "8b", 0.1716, 0.1156, 0.3557]], "relaxed_in": "r²SCAN+rVV10", "starting_structure": "a calculated one from the Alexandria database"}, "ground_state": {"method": "r²SCAN+rVV10", "program": "dft", "energy_above_hull_meV_per_atom": 40, "magnetic_order": "none"}, "notes_on_the_results": {"notes": ["By Löwdin's projections, Cu's d orbitals hold 9.84 electrons, and dxy + dx²−y² − (dxz + dyz)/2 − dz² is +0.06, with z along the axis of Vzz. These counts move charge from anions to cations, so they compare only between sites with like neighbours, and to about 0.03 electron. A positive imbalance makes Vzz more positive, but uneven p orbitals, which aren't counted, often outweigh it.", "The remaining notes are on the crystal's structure and ground state.", "The crystal's relaxation moved far from the starting structure."]}, "run_times": {"this_property": ["r²SCAN+rVV10 single point with electric field gradients (12 atoms, 160 k-points): 45 s on 4 vCPUs (Intel Xeon).", "r²SCAN+rVV10 single point (12 atoms, 160 k-points): 73 s on 4 vCPUs (Intel Xeon).", "Together these used 7.9 vCPU-minutes."]}}